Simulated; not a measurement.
{"material": "I4/mmm KAgO(110) on Immm CsS(101)", "family": "junctions of semiconductors and insulators", "design": {"substrate": "CsS", "film": "KAgO", "fit": 1}, "method": "One abrupt interface between two stoichiometric slabs in vacuum, at 0 K, with the film strained to the substrate. Indices are on the axes of each space group's standard setting. Each crystal was relaxed beforehand in r²SCAN+rVV10 in VASP. The learned potential PET-MAD ranked its faces and endings, and with D3 chose the arrangement, and but for magnetic metals and some other magnets set the film's thinning and inner displacements and each slab's far face, which DFT holds as they are. r²SCAN+rVV10 in our DFT code (PAW, 480 eV, dipole correction) relaxed up to 6 Å on each side of the interface, and the same atoms of each slab alone, for up to three pairs of endings. The values are those of the pair with the highest work of separation less the cost of its two cuts, which is the potential's less what the bare slabs gain in DFT. Band edges are those of the unstrained bulk crystals in HSE06, plus any spin–orbit shift from r²SCAN in VASP, lined up by the atoms' potentials in each slab's middle, and followed to the interface along any field there.", "check_against_measurements": {"summary": "The valence offsets were compared with published measurements on 103 pairs, whatever face was measured, and the conduction offsets on 40, many of them derived from measured gaps. They were 0.91 and 0.93 eV off (root mean square). Half of the valence offsets were within 0.38 eV, but 19 missed by over 1 eV, and the worst by 3.9 eV. Sorted afterwards, those with a face that is said to be made neutral by a partly filled plane, or with a warning of a field, did no better than predicting no change, and those with a gap of over 6 eV were about 1.2 eV off. The work and the dipole are unchecked. About a fifth of the library was added after this comparison: most of its magnets, ordered alloys and semimetals, every crystal of over 24 atoms, and those with Pr, Nd or a noble gas.", "properties": {"valence offset": {"bar": "missed, with a mean error in a change of 0.92 eV, against a bar of 0.35 and 1.76 for predicting no change", "least_change_taken_as_resolved": "0.95 eV"}, "conduction offset": {"bar": "missed, with a mean error in a change of 0.70 eV, against a bar of 0.35 and 1.42 for predicting no change", "least_change_taken_as_resolved": "0.95 eV"}}}, "known_limit": "Our DFT code often warns that a k-mesh, which is shifted off Γ, lacks the crystal's symmetry. For 107 bulk crystals with that warning, the HSE06 gaps were within 0.1 eV of VASP's. Its effect on the slabs is untested.", "warnings": ["Nothing tests how far the two crystals would react in time, or whether this interface could be grown. Other faces, endings or oxygen contents can give very different values."], "caution": "Some of these results are doubtful; see the notes after them.", "substrate": {"formula": "CsS", "space_group": "Immm", "lattice_lengths_A": [5.132, 7.331, 8.886], "face": "(101)", "cells_in_the_ending": 1, "outer_planes_before_relaxing": "Cs, S₂ at 1.2 Å, Cs at 2.4 Å", "on_the_relaxed_bare_face": "each element's outermost atom lies at a depth of 0.0 Å for Cs and 1.1 Å for S", "hse06_gap_eV": 2.7, "r2scan_rvv10_gap_without_spin_orbit_coupling_eV": 1.91, "spin_orbit_coupling_included": true, "bare_ionisation_energy_eV": 3.16, "bare_electron_affinity_eV": 0.46}, "film": {"formula": "KAgO", "space_group": "I4/mmm", "lattice_lengths_A": [9.773, 9.773, 5.406], "face": "(110)", "cells_in_the_ending": 1, "outer_planes_before_relaxing": "K₂AgO₂, Ag₂ at 2.2 Å", "on_the_relaxed_bare_face": "each element's outermost atom lies at a depth of 0.0 Å for K, 0.2 Å for Ag and 0.2 Å for O", "note": "The lattice lengths are the unstrained crystal's, and the bare levels the strained film's.", "hse06_gap_eV": 2.96, "r2scan_rvv10_gap_without_spin_orbit_coupling_eV": 1.88, "spin_orbit_coupling_included": true, "bare_ionisation_energy_eV": 4.24, "bare_electron_affinity_eV": 1.28}, "fit": "4 cells of KAgO(110) on 4 of CsS(101), with [1-1-1] along [010], in 150.4 Å² and 224 atoms; the film is strained by +2.3% and −1.6% in the plane and +0.0% along its normal", "values": {"valence_offset_eV": -0.31, "conduction_offset_eV": -0.05, "work_of_separation_J_per_m2": 0.35, "shortest_distance_across_A": 2.84, "interface_dipole_eV": 0.77, "alignment": "between types I and II, as the two conduction edges are nearly level"}, "standard_errors": {}, "definitions": {"valence_offset_eV": "The film's valence edge less the substrate's.", "conduction_offset_eV": "The film's conduction edge less the substrate's.", "work_of_separation_J_per_m2": "The energy to part the interface into two relaxed slabs, with the film still strained.", "shortest_distance_across_A": "The shortest distance between an atom of the substrate and one of the film.", "interface_dipole_eV": "How far joining raises the film's levels against the substrate's, from where a common vacuum level puts them."}, "search": ["the learned potential PET-MAD, with D3's dispersion, relaxed 32 placings, and has a work of separation of 0.36 J/m² for this one", "CsS ends, before relaxing and in one cell of its face, in Cs, S₂ at 1.2 Å, Cs at 2.4 Å", "KAgO ends, before relaxing and in one cell of its face, in K₂AgO₂, Ag₂ at 2.2 Å"], "other_endings": [], "bonding": "shortest distance across 2.84 Å (O–Cs, the film's atom first); contacts within 1.17 times their covalent radii and 0.7 Å of both atoms' shortest: O–Cs 3.3 per nm² at 2.84–3.21 Å, Ag–Cs 2.0 per nm² at 3.21–4.39 Å, K–S 5.3 per nm² at 3.23–3.60 Å, K–Cs 2.7 per nm² at 3.30–4.43 Å", "structure": {"cell_A": [[4.262, 5.965, 0.0], [-16.698, 11.93, 0.0], [0.0, 0.0, 53.76]], "symbols": "Cs S S Cs Cs S S Cs Cs S S Cs Cs S S Cs Cs S S Cs Cs S S Cs Cs S S Cs Cs S S Cs Cs S S Cs Cs S S Cs Cs S S Cs Cs S S Cs Cs S S Cs Cs S S Cs Cs S S Cs Cs S S Cs Cs S S Cs Cs S S Cs Cs S S Cs Cs S S Cs K K Ag O O Ag Ag O O Ag K K K K Ag O O Ag Ag O O Ag K K K K Ag O O Ag Ag O O Ag K K K K Ag O O Ag Ag O O Ag K K K K Ag O O Ag Ag O O Ag K K K K Ag O O Ag Ag O O Ag K K K K Ag O O Ag Ag O O Ag K K K K Ag O O Ag Ag O O Ag K K K K Ag O O Ag Ag O O Ag K K K K Ag O O Ag Ag O O Ag K K K K Ag O O Ag Ag O O Ag K K K K Ag O O Ag Ag O O Ag K K", "substrate_atoms": 80, "positions_from_the_learned_potential_A": [[-8.72, 10.74, 6.67], [-6.88, 8.12, 7.78], [-5.64, 9.83, 7.77], [-3.74, 7.18, 8.94], [-6.65, 9.26, 11.03], [-4.75, 6.6, 12.22], [-3.52, 8.32, 12.22], [-9.96, 11.62, 13.39], [-4.56, 7.77, 15.48], [-4.7, 11.08, 16.66], [-7.74, 6.82, 16.66], [-7.88, 10.13, 17.84], [-2.48, 6.27, 19.93], [-8.92, 9.58, 21.1], [-7.69, 11.3, 21.1], [-5.79, 8.63, 22.19], [-8.65, 10.64, 24.47], [-6.68, 8.04, 25.58], [-5.44, 9.73, 25.39], [-3.58, 6.99, 25.95], [-15.02, 10.74, 6.67], [-8.93, 14.08, 7.78], [-11.95, 9.83, 7.77], [-10.05, 7.18, 8.94], [-12.95, 9.26, 11.03], [-6.79, 12.57, 12.22], [-9.83, 8.32, 12.22], [-12.01, 17.59, 13.39], [-6.61, 13.73, 15.48], [-11.01, 11.08, 16.66], [-9.78, 12.79, 16.66], [-14.18, 10.13, 17.84], [-4.52, 12.24, 19.93], [-10.96, 15.55, 21.1], [-14.0, 11.3, 21.1], [-12.07, 8.66, 22.22], [-10.66, 16.6, 24.46], [-8.74, 13.88, 25.38], [-11.87, 9.67, 25.68], [-9.79, 7.08, 25.96], [-0.37, 4.77, 6.67], [1.47, 2.15, 7.78], [2.7, 3.87, 7.77], [-12.09, 13.15, 8.94], [1.7, 3.3, 11.03], [-13.09, 12.57, 12.22], [-11.87, 14.28, 12.22], [-1.62, 5.66, 13.39], [-12.91, 13.73, 15.48], [3.65, 5.11, 16.66], [0.61, 0.86, 16.66], [0.47, 4.17, 17.84], [-10.82, 12.24, 19.93], [-0.57, 3.62, 21.1], [0.65, 5.33, 21.1], [-14.11, 14.58, 22.21], [-0.26, 4.69, 24.35], [-15.13, 14.0, 25.52], [-13.84, 15.66, 25.46], [-11.97, 13.01, 26.29], [-6.67, 4.77, 6.67], [-0.58, 8.12, 7.78], [-3.6, 3.87, 7.77], [-1.7, 1.22, 8.94], [-4.61, 3.3, 11.03], [1.56, 6.6, 12.22], [-1.48, 2.35, 12.22], [-3.66, 11.62, 13.39], [1.74, 7.77, 15.48], [-2.66, 5.11, 16.66], [-1.43, 6.82, 16.66], [-5.83, 4.17, 17.84], [3.83, 6.27, 19.93], [-2.61, 9.58, 21.1], [-5.65, 5.33, 21.1], [-3.72, 2.66, 22.12], [-6.61, 4.73, 24.34], [-0.48, 8.02, 25.37], [-3.49, 3.75, 25.38], [2.63, 7.05, 26.03], [0.42, 1.58, 47.09], [-13.06, 15.02, 47.09], [-14.19, 10.53, 46.83], [-13.74, 12.54, 46.82], [1.09, 4.06, 46.83], [1.06, 4.04, 44.78], [-13.7, 12.56, 44.77], [1.06, 4.07, 42.73], [-13.7, 12.53, 42.73], [-14.18, 10.54, 42.71], [-13.06, 15.1, 42.56], [0.42, 1.5, 42.56], [-13.65, 12.69, 40.08], [1.01, 3.92, 40.08], [-11.56, 9.79, 39.93], [0.38, 1.34, 39.91], [-13.02, 15.26, 39.91], [-13.03, 15.24, 37.87], [0.39, 1.36, 37.87], [-13.02, 15.26, 35.82], [0.38, 1.34, 35.82], [-11.56, 9.79, 35.8], [1.01, 3.92, 35.65], [-13.65, 12.69, 35.65], [0.42, 1.49, 33.19], [-13.09, 15.08, 33.18], [1.53, 6.07, 33.05], [-13.72, 12.5, 33.01], [1.04, 4.07, 33.09], [0.94, 4.02, 31.06], [-13.68, 12.47, 30.96], [0.9, 4.04, 29.03], [-13.63, 12.37, 28.91], [1.46, 5.99, 29.03], [-13.28, 15.07, 28.68], [0.58, 1.52, 28.74], [-0.56, 9.03, 47.09], [-1.6, 4.58, 47.09], [1.53, 6.06, 46.83], [-2.28, 2.1, 46.82], [-4.15, 5.55, 46.83], [-4.18, 5.53, 44.78], [-2.24, 2.13, 44.77], [-4.18, 5.57, 42.73], [-2.24, 2.09, 42.73], [1.54, 6.06, 42.71], [-1.61, 4.66, 42.56], [-0.55, 8.96, 42.56], [-2.2, 2.25, 40.08], [-4.23, 5.41, 40.08], [-12.54, 17.25, 39.93], [-0.6, 8.8, 39.91], [-1.56, 4.82, 39.91], [-1.57, 4.8, 37.87], [-0.59, 8.82, 37.87], [-1.56, 4.82, 35.82], [-0.6, 8.8, 35.82], [-12.54, 17.25, 35.8], [-4.23, 5.41, 35.65], [-2.2, 2.25, 35.65], [-0.54, 8.99, 33.16], [-1.62, 4.67, 33.17], [-3.69, 7.59, 33.03], [-2.24, 2.09, 32.99], [-4.18, 5.6, 32.99], [-4.16, 5.59, 30.94], [-2.18, 2.1, 30.94], [-4.06, 5.72, 28.89], [-2.16, 1.97, 28.88], [-3.56, 7.71, 29.11], [-1.64, 4.49, 28.53], [-0.46, 9.15, 28.42], [-5.8, 10.52, 47.09], [-6.84, 6.07, 47.09], [-3.71, 7.55, 46.83], [-3.26, 9.55, 46.82], [-9.39, 7.04, 46.83], [-9.42, 7.02, 44.78], [-3.22, 9.58, 44.77], [-9.42, 7.06, 42.73], [-3.22, 9.55, 42.73], [-3.7, 7.56, 42.71], [-6.85, 6.15, 42.56], [-5.79, 10.45, 42.56], [-3.17, 9.71, 40.08], [-9.47, 6.9, 40.08], [-1.08, 6.81, 39.93], [-5.84, 10.29, 39.91], [-6.8, 6.31, 39.91], [-6.81, 6.29, 37.87], [-5.83, 10.31, 37.87], [-6.8, 6.31, 35.82], [-5.84, 10.29, 35.82], [-1.08, 6.81, 35.8], [-9.47, 6.9, 35.65], [-3.17, 9.71, 35.65], [-5.78, 10.46, 33.17], [-6.84, 6.19, 33.18], [-8.95, 9.03, 32.99], [-3.2, 9.58, 33.06], [-9.45, 7.05, 32.95], [-9.49, 6.99, 30.89], [-3.12, 9.71, 31.03], [-9.47, 7.02, 28.83], [-3.09, 9.7, 28.99], [-8.94, 9.02, 28.9], [-6.79, 6.22, 28.66], [-5.76, 10.38, 28.57], [-11.04, 12.01, 47.09], [-7.82, 13.53, 47.09], [-8.95, 9.04, 46.83], [-8.5, 11.04, 46.82], [-10.37, 14.5, 46.83], [-10.4, 14.48, 44.78], [-8.46, 11.07, 44.77], [-10.4, 14.51, 42.73], [-8.46, 11.04, 42.73], [-8.94, 9.05, 42.71], [-7.82, 13.61, 42.56], [-11.03, 11.94, 42.56], [-8.41, 11.2, 40.08], [-10.44, 14.35, 40.08], [-6.32, 8.3, 39.93], [-11.08, 11.78, 39.91], [-7.78, 13.77, 39.91], [-7.79, 13.75, 37.87], [-11.07, 11.8, 37.87], [-7.78, 13.77, 35.82], [-11.08, 11.78, 35.82], [-6.32, 8.3, 35.8], [-10.44, 14.35, 35.65], [-8.41, 11.2, 35.65], [-11.03, 11.94, 33.2], [-7.84, 13.6, 33.16], [-14.2, 10.51, 33.03], [-8.45, 11.02, 33.02], [-10.42, 14.49, 33.0], [-10.55, 14.45, 30.95], [-8.35, 11.04, 30.98], [-10.65, 14.4, 28.9], [-8.42, 11.0, 28.94], [-14.28, 10.41, 28.85], [-8.04, 13.56, 28.51], [-11.01, 11.68, 29.18]], "relaxed_positions_A": [[-8.72, 10.74, 6.67], [-6.88, 8.12, 7.78], [-5.64, 9.83, 7.77], [-3.74, 7.18, 8.94], [-6.65, 9.26, 11.03], [-4.75, 6.6, 12.22], [-3.52, 8.32, 12.22], [-9.96, 11.62, 13.39], [-4.56, 7.77, 15.48], [-4.7, 11.08, 16.66], [-7.74, 6.82, 16.66], [-7.88, 10.13, 17.84], [-2.48, 6.27, 19.93], [-8.92, 9.58, 21.1], [-7.69, 11.3, 21.1], [-5.8, 8.63, 22.2], [-8.66, 10.64, 24.5], [-6.68, 8.03, 25.56], [-5.45, 9.72, 25.4], [-3.57, 6.97, 25.96], [-15.02, 10.74, 6.67], [-8.93, 14.08, 7.78], [-11.95, 9.83, 7.77], [-10.05, 7.18, 8.94], [-12.95, 9.26, 11.03], [-6.79, 12.57, 12.22], [-9.83, 8.32, 12.22], [-12.01, 17.59, 13.39], [-6.61, 13.73, 15.48], [-11.01, 11.08, 16.66], [-9.78, 12.79, 16.66], [-14.18, 10.13, 17.84], [-4.52, 12.24, 19.93], [-10.96, 15.55, 21.1], [-14.0, 11.3, 21.1], [-12.07, 8.66, 22.23], [-10.66, 16.6, 24.49], [-8.73, 13.87, 25.37], [-11.88, 9.67, 25.67], [-9.77, 7.07, 25.99], [-0.37, 4.77, 6.67], [1.47, 2.15, 7.78], [2.7, 3.87, 7.77], [-12.09, 13.15, 8.94], [1.7, 3.3, 11.03], [-13.09, 12.57, 12.22], [-11.87, 14.28, 12.22], [-1.62, 5.66, 13.39], [-12.91, 13.73, 15.48], [3.65, 5.11, 16.66], [0.61, 0.86, 16.66], [0.47, 4.17, 17.84], [-10.82, 12.24, 19.93], [-0.57, 3.62, 21.1], [0.65, 5.33, 21.1], [-14.12, 14.57, 22.22], [-0.27, 4.69, 24.37], [-15.13, 14.0, 25.5], [-13.83, 15.65, 25.45], [-11.97, 13.0, 26.33], [-6.67, 4.77, 6.67], [-0.58, 8.12, 7.78], [-3.6, 3.87, 7.77], [-1.7, 1.22, 8.94], [-4.61, 3.3, 11.03], [1.56, 6.6, 12.22], [-1.48, 2.35, 12.22], [-3.66, 11.62, 13.39], [1.74, 7.77, 15.48], [-2.66, 5.11, 16.66], [-1.43, 6.82, 16.66], [-5.83, 4.17, 17.84], [3.83, 6.27, 19.93], [-2.61, 9.58, 21.1], [-5.65, 5.33, 21.1], [-3.73, 2.66, 22.12], [-6.62, 4.73, 24.36], [-0.47, 8.02, 25.36], [-3.49, 3.75, 25.37], [2.64, 7.05, 26.04], [0.42, 1.58, 47.08], [-13.07, 15.02, 47.08], [-14.19, 10.54, 46.82], [-13.74, 12.54, 46.81], [1.09, 4.06, 46.82], [1.06, 4.04, 44.77], [-13.7, 12.57, 44.76], [1.05, 4.08, 42.72], [-13.7, 12.53, 42.72], [-14.18, 10.54, 42.7], [-13.07, 15.1, 42.55], [0.42, 1.5, 42.55], [-13.66, 12.69, 40.07], [1.01, 3.92, 40.07], [-11.56, 9.79, 39.92], [0.38, 1.35, 39.9], [-13.02, 15.26, 39.91], [-13.03, 15.24, 37.86], [0.39, 1.36, 37.86], [-13.02, 15.26, 35.81], [0.38, 1.35, 35.81], [-11.56, 9.79, 35.79], [1.01, 3.92, 35.64], [-13.66, 12.69, 35.64], [0.41, 1.49, 33.18], [-13.09, 15.09, 33.17], [1.54, 6.08, 33.03], [-13.71, 12.5, 32.98], [1.05, 4.08, 33.08], [0.95, 4.03, 31.05], [-13.69, 12.46, 30.93], [0.9, 4.04, 29.02], [-13.63, 12.38, 28.88], [1.46, 6.0, 29.01], [-13.28, 15.08, 28.7], [0.57, 1.53, 28.74], [-0.56, 9.03, 47.08], [-1.61, 4.58, 47.08], [1.53, 6.06, 46.82], [-2.28, 2.1, 46.81], [-4.15, 5.55, 46.82], [-4.18, 5.53, 44.77], [-2.24, 2.13, 44.76], [-4.19, 5.57, 42.72], [-2.24, 2.09, 42.72], [1.54, 6.07, 42.7], [-1.61, 4.66, 42.55], [-0.56, 8.96, 42.55], [-2.2, 2.25, 40.07], [-4.23, 5.41, 40.07], [-12.54, 17.25, 39.92], [-0.6, 8.8, 39.9], [-1.57, 4.82, 39.91], [-1.58, 4.8, 37.86], [-0.59, 8.82, 37.86], [-1.57, 4.82, 35.81], [-0.6, 8.8, 35.81], [-12.54, 17.25, 35.79], [-4.23, 5.41, 35.64], [-2.2, 2.25, 35.64], [-0.54, 8.98, 33.15], [-1.62, 4.68, 33.17], [-3.69, 7.59, 33.01], [-2.24, 2.1, 32.97], [-4.18, 5.59, 32.98], [-4.16, 5.59, 30.93], [-2.18, 2.09, 30.92], [-4.07, 5.73, 28.87], [-2.17, 1.97, 28.86], [-3.57, 7.71, 29.08], [-1.65, 4.51, 28.57], [-0.46, 9.15, 28.43], [-5.8, 10.52, 47.08], [-6.85, 6.08, 47.08], [-3.71, 7.55, 46.82], [-3.26, 9.55, 46.81], [-9.39, 7.04, 46.82], [-9.42, 7.02, 44.77], [-3.22, 9.58, 44.76], [-9.43, 7.06, 42.72], [-3.22, 9.55, 42.72], [-3.7, 7.56, 42.7], [-6.85, 6.15, 42.55], [-5.8, 10.45, 42.55], [-3.18, 9.71, 40.07], [-9.47, 6.9, 40.07], [-1.08, 6.81, 39.92], [-5.84, 10.29, 39.9], [-6.81, 6.31, 39.91], [-6.82, 6.3, 37.86], [-5.83, 10.31, 37.86], [-6.81, 6.31, 35.81], [-5.84, 10.29, 35.81], [-1.08, 6.81, 35.79], [-9.47, 6.9, 35.64], [-3.18, 9.71, 35.64], [-5.78, 10.45, 33.17], [-6.84, 6.2, 33.17], [-8.95, 9.03, 32.97], [-3.2, 9.58, 33.05], [-9.44, 7.05, 32.93], [-9.49, 7.01, 30.88], [-3.12, 9.7, 31.02], [-9.48, 7.04, 28.81], [-3.09, 9.7, 28.97], [-8.94, 9.03, 28.88], [-6.79, 6.23, 28.68], [-5.76, 10.39, 28.6], [-11.04, 12.02, 47.08], [-7.83, 13.53, 47.08], [-8.95, 9.04, 46.82], [-8.5, 11.05, 46.81], [-10.37, 14.5, 46.82], [-10.4, 14.48, 44.77], [-8.46, 11.07, 44.76], [-10.4, 14.52, 42.72], [-8.46, 11.04, 42.72], [-8.94, 9.05, 42.7], [-7.83, 13.61, 42.55], [-11.04, 11.94, 42.55], [-8.42, 11.2, 40.07], [-10.45, 14.36, 40.07], [-6.32, 8.3, 39.92], [-11.08, 11.78, 39.9], [-7.78, 13.77, 39.91], [-7.79, 13.75, 37.86], [-11.07, 11.8, 37.86], [-7.78, 13.77, 35.81], [-11.08, 11.78, 35.81], [-6.32, 8.3, 35.79], [-10.45, 14.36, 35.64], [-8.42, 11.2, 35.64], [-11.03, 11.93, 33.2], [-7.83, 13.6, 33.15], [-14.19, 10.51, 33.0], [-8.45, 11.02, 33.0], [-10.41, 14.49, 32.98], [-10.53, 14.47, 30.93], [-8.35, 11.03, 30.96], [-10.65, 14.41, 28.88], [-8.42, 11.01, 28.91], [-14.28, 10.42, 28.83], [-8.04, 13.57, 28.52], [-11.01, 11.69, 29.21]], "largest_force_eV_per_A": 0.034}, "notes_on_the_results": {"warnings": ["The calculated cell of CsS differs in shape from its measured one by over 5%, so the fit and the strains may not be the real crystal's."]}, "run_times": ["structure search with the learned potential PET-MAD and D3 (224 atoms): 413 s on 16 vCPUs (AMD EPYC).", "r²SCAN+rVV10 potentials and edges of a bulk crystal in our DFT code, 2 runs (4 to 12 atoms): 5 to 13 s each on 16 vCPUs (AMD EPYC).", "HSE06 band edges of a bulk crystal in our DFT code, 2 runs (4 to 12 atoms): 7 to 20 s each on 16 vCPUs (AMD EPYC).", "r²SCAN+rVV10 relaxation of a slab in our DFT code, 3 runs (80 to 224 atoms): 43 to 1,095 s each on 16 vCPUs (Intel Xeon).", "r²SCAN+rVV10 single point of a slab in our DFT code (224 atoms): 442 s on 60 vCPUs (Intel Xeon).", "r²SCAN+rVV10 single point of a slab in our DFT code, 2 runs (80 to 144 atoms): 57 to 185 s each on 16 vCPUs (AMD EPYC)."]}